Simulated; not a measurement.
{"formula": "LaScO3", "space_group": "Pnma", "property": "relaxed structure and ground state", "method": {"name": "MS2", "program": "VASP 6.6.1", "in_general": "The crystal is relaxed with density functional theory in VASP, a plane-wave PAW code, using MS2, a meta-GGA functional, with spin. DFT starts from a learned potential's guess (PET-MAD or PET-OMat) where that lies near the starting structure, and from the starting structure too where the guess goes far. A few collinear magnetic orders are tried wherever a moment survives, and the relaxation keeps the starting symmetry unless such an order lowers it. All this is at 0 K, for perfectly ordered crystals, without zero-point energy, spin–orbit coupling, a Hubbard U or long-range dispersion forces. VASP gives the energies, forces and stresses, and our own optimiser moves the atoms and the cell, with the stress corrected for the finite cutoff. In our tests, runs on one structure settled in states up to 0.17 eV per atom apart, and volumes were up to 8% too small."}, "values": {"volume_Å3_per_atom": 13.21, "density_g_per_cm3": 5.83, "formation_energy_eV_per_atom": -3.652, "band_gap_eV": 4.45, "least_direct_gap_eV": 4.45, "magnetic_order": "none"}, "structure": {"cell": {"a": 5.776, "b": 8.085, "c": 5.659}, "sites": [["La", "4c", 0.0432, 0.25, 0.4885], ["Sc", "4a", 0, 0, 0], ["O", "4c", 0.4664, 0.25, 0.6006], ["O", "8d", 0.2038, 0.5537, 0.704]], "relaxed_in": "MS2", "starting_structure": "a measured one from the Crystallography Open Database", "before_relaxation": {"space_group": "Pnma", "cell": {"a": 5.791, "b": 8.095, "c": 5.68}, "sites": [["La", "4c", 0.0428, 0.25, 0.49], ["Sc", "4a", 0, 0, 0], ["O", "4c", 0.4723, 0.25, 0.5968], ["O", "8d", 0.2042, 0.5521, 0.7073]]}}, "measured": ["Measured at an unlisted temperature: a = 5.791 Å, b = 8.095 Å and c = 5.680 Å (Liferovich and Mitchell, Journal of Solid State Chemistry 177, 2188, 2004; COD 1532823). The relaxed volume is 0.8% smaller. In the measured cell, the relaxed fractional coordinates put every atom within 0.04 Å of its measured place."], "notes_on_the_results": {"notes": ["Relaxed LaScO₃: space group Pnma, 20 atoms in the primitive cell, 13.21 Å³ per atom, 5.83 g/cm³", "Neighbours: La has 8 O at 2.37 to 2.89 Å [2 more O at 3.36 to 3.39 Å]. Sc has 6 O (2 at 2.09 and 4 at 2.11 Å) [ScO₆ octahedron]. O1 has 2 Sc at 2.11 Å (147° apart) and 2 La at 2.37 and 2.53 Å. O2 has 2 Sc at 2.09 and 2.11 Å (148° apart) and 3 La (1 at 2.40, 1 at 2.69 and 1 at 2.89 Å). The shortest La–Sc distance is 3.32 Å and La–La 3.95 Å.", "Formation energy: −3.652 eV per atom, from double hcp La (space group P6_3/mmc), hcp Sc (space group P6_3/mmc, ferromagnetic in MS2, unlike the real metal) and O₂ molecules.", "Magnetism: no moments survive from a start with parallel spins.", "Band gap (MS2): 4.45 eV, direct, at Γ."]}, "run_times": {"this_calculation": ["VASP, MS2 single point, 2 runs (20 atoms): 24 min (24 k-points, spin-polarised, light settings) and 31 min (90 k-points) on 4 vCPUs (AMD EPYC).", "The learned potential PET-OMat, finite-difference Hessian to precondition DFT's relaxation (20 atoms): 13 s on 4 vCPUs (AMD EPYC).", "VASP, MS2 relaxation (20 atoms, 24 k-points, 6 steps): 14 min on 16 vCPUs (AMD EPYC).", "VASP, MS2 single point with band energies (20 atoms, 36 k-points, bands at 106 k-points): 17 min on 16 vCPUs (AMD EPYC).", "Together these used 12 vCPU-hours."]}}